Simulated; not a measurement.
{"formula": "Rh2Pd3Pt2", "space_group": "P-1", "property": "magnetocrystalline anisotropy and orbital moments", "method": {"name": "r²SCAN with spin–orbit coupling, in the projected form, by second variation, summed by tetrahedra, without the spins' canting", "program": "dft", "known_error": "On 20 ferromagnetic metals in our tests, given their measured structures and orders, it had the measured easy direction for 16 and the anisotropy constant within a factor of two for 10, but another order can reverse its sign. r²SCAN has no unique form for spins that can tilt. On 60 random magnets with small cells, in the DFT code but with smearing, older PAW data and coarser k-meshes, the spin–orbit part in its multicollinear form, which we trust less, differed from the projected form's by a median of 21%, and had the other sign for 6."}, "notes": ["The anisotropy field is 2K/M, the magnetic hardness is √(K/μ₀M²), and the bound on the energy product is for a coercivity as large as that field.", "With so heavy an element, second variation can be a third off a self-consistent result.", "The anisotropy is for 0 K, and includes the dipolar energy. We haven't tested the orbital moments against measurements.", "An element's sites are numbered as they come in the structure.", "The remaining notes are on the crystal's structure and ground state.", "The magnetic orders were compared without spin–orbit coupling, which is strong on Rh, and can change which is lowest.", "r²SCAN can give a metal moments that are too large, or that the real one lacks, and can choose the wrong order."], "structure": {"cell": {"a": 4.77, "b": 4.771, "c": 4.784, "alpha": 99.76, "beta": 99.43, "gamma": 99.68}, "sites": [["Rh", "2i", 0.1399, 0.2837, 0.5656], ["Pd", "1a", 0, 0, 0], ["Pd", "2i", 0.2862, 0.5708, 0.1444], ["Pt", "2i", 0.4244, 0.8554, 0.7109]], "relaxed_in": "r²SCAN", "starting_structure": "a calculated one from the Alexandria database"}, "values": {"anisotropy_constant_MJ_per_m3": 1.73, "anisotropy_energy_meV_per_magnetic_atom": 0.56, "easy_axis": "[1 0.06 0.45]", "hard_axis": "[−0.18 0.63 1]", "direction_is_clear_of_the_k_point_error": true, "anisotropy_field_T": 8.5, "magnetic_hardness_parameter": 2.88, "bound_on_the_energy_product_kJ_per_m3": 52, "spin_magnetisation_T": 0.51, "orbital_moments_μB": {"spins along [1 0.06 0.45]": {"Rh": 0.079, "Pd1": 0.038, "Pd2": 0.019, "Pt": 0.136}, "spins along [0.32 1 −0.38]": {"Rh": 0.086, "Pd1": 0.009, "Pd2": 0.025, "Pt": 0.145}}}, "ground_state": {"method": "r²SCAN", "program": "dft", "energy_above_hull_meV_per_atom": 40, "magnetic_order": "ferromagnetic"}, "notes_on_the_results": {"notes": ["Spin–orbit coupling is added to the collinear state by second variation. In r²SCAN the spin moments within atomic spheres are Rh 1.20, Pd1 0.43, Pd2 0.44, Pt 0.50 μB. The magnetic atoms are taken to be those of Rh.", "The easiest direction is [1 0.06 0.45]. Spins along [0.32 1 −0.38] cost 0.56 meV per magnetic atom more, and along [−0.18 0.63 1], the hardest, 1.85. The barrier between the first two is K = 1.73 MJ/m³, to within about 0.10 from the k-points and how they are summed.", "In meV per magnetic atom, the energy along [0.32 1 −0.38] less that along [1 0.06 0.45] is made of +0.61 from spin–orbit coupling in second variation with smearing, −0.05 from removing the smearing and +0.00 from the dipolar fields between the atoms (without a sample's shape). Half the change in each element's spin–orbit energy is Rh −0.49, Pd +0.33, Pt +0.77. That splits what two elements cause together equally between them, and would add up to the first part if second order were exact.", "Orbital moments are means over a site's atoms, projected on orthogonalised (Löwdin) atomic orbitals, in second variation, and positive where parallel to the atom's spin.", "The dipolar part is summed over the spin density of the run without spin–orbit coupling. It leaves out each atom's field on itself, taking an atom to be all the points that lie nearest to it.", "In its projected form, r²SCAN sees the spin density only along the direction that is being tested, so a tilt of the spins away from that direction has no exchange field. Symmetry lets the spins cant when they lie along some of these directions. The projected form leaves out the energy of that canting, which can exceed the whole anisotropy, and reverse its sign.", "The finest k-mesh has 11,664 points. The directions' energies are summed on it by tetrahedra, which have no smearing but converge more slowly with the k-mesh. The density, the spin and orbital moments and the elements' shares have a Gaussian smearing of 0.1 eV. The PAW data and the cutoff, of 627 eV, are the defaults of the DFT code."]}, "run_times": {"this_property": ["r²SCAN single point (7 atoms, 432 k-points, spin-polarised): 49 s on 8 vCPUs (Intel Xeon).", "NumPy and SciPy, dipolar sum over the spin density: 3 s on 8 vCPUs (Intel Xeon).", "r²SCAN single point with force-theorem magnetic anisotropy, continued from the converged state, 2 runs (7 atoms, 432 k-points, spin-polarised): 6.7 min (3,456-point k-mesh for the non-self-consistent bands) and 18 min (11,664-point k-mesh for the non-self-consistent bands) on 8 vCPUs (Intel Xeon).", "Together these used 3.4 vCPU-hours."]}}